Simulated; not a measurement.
{"formula": "HoB6", "space_group": "Pm-3m", "property": "relaxed structure and formation energy", "method": {"name": "r²SCAN", "program": "our DFT code", "known_error": "On compounds of trivalent lanthanides with 4f in the core in our tests, it missed measured volumes by 1.5% and five formation enthalpies by 0.1 eV per atom on average. Its competing phases and elements may have used one too. Put on one zero, their energies agreed within 0.13 meV per atom in nine of ten, but about one magnetic run in fifty ended in another state."}, "notes": ["A learned potential took the relaxation's first steps, and DFT finished it. No distortion of lower symmetry was looked for, except any that an order of spins or orbitals brings, so the crystal may be unstable against one.", "The hull is built from a list of measured and predicted phases of these elements, in the same method. Most of those were relaxed by a learned potential and then loosely by DFT, which in a few left the potential's cell as it was.", "The states at the Fermi level are averaged over about 0.1 eV.", "Our list of phases has no other structure of this formula, so none was compared.", "Ho is calculated as trivalent, with its 4f electrons held in the core, so their moment and levels are left out. Its PAW file is pslibrary's, regenerated with an added f projector that was set by agreement with VASP.", "Holding 4f in the core leaves false steps in formation energy from one lanthanide to the next. The energy above the hull mostly cancels these steps. A frozen 4f shell overstates the lanthanides' contraction. In our r²SCAN tests against measured cells, insulators' volumes were typically 2% too large with Pr or Nd and 1 to 2% too small with Dy to Tm, against 0.5% too large with Y, La or Lu."], "values": {"formation_energy_eV_per_atom": -0.448, "energy_above_hull_meV_per_atom": 40, "band_gap_eV": 0.0, "states_at_fermi_level_per_eV_per_atom": 0.11, "unenhanced_sommerfeld_coefficient_mJ_per_K2_per_mol_of_atoms": 0.26, "density_g_per_cm3": 5.63, "volume_Å3_per_atom": 9.68, "magnetic_order_without_4f_moments": "none", "dimensions_of_bonding": 3, "is_polar": false, "nearest_neighbours_Å": {"B–B": 1.62, "Ho–B": 2.99}, "neighbours": {"Ho": "24 B at 2.99 Å", "B": "5 B (1 at 1.62 and 4 at 1.74 Å) and 4 Ho at 2.99 Å"}, "lowest_mixture_of_other_formulas": [{"formula": "HoB4", "space_group": "P4/mbm", "share_of_atoms": 0.536, "formation_energy_eV_per_atom": -0.671, "structure_is_from": "the Materials Project"}, {"formula": "HoB12", "space_group": "Fm-3m", "share_of_atoms": 0.464, "formation_energy_eV_per_atom": -0.276, "structure_is_from": "the Materials Project"}], "energy_above_that_mixture_meV_per_atom": 40}, "measured": ["Measured: band gap 0 eV (metallic, no gap).", "Measured: density 5.52 g/cm³.", "Measured: density 5.56 g/cm³ (cubic, theoretical density)."], "structure": {"cell": {"a": 4.077}, "sites": [["Ho", "1a", 0, 0, 0], ["B", "6f", 0.1986, 0.5, 0.5]], "relaxed_in": "r²SCAN", "before_relaxation": {"source": "a calculated one from the Materials Project", "space_group": "Pm-3m", "cell": {"a": 4.079}, "sites": [["Ho", "1a", 0, 0, 0], ["B", "6f", 0.1986, 0.5, 0.5]]}}, "notes_on_the_results": {"notes": ["The formation energy is relative to hcp Ho (taken without spin, though weak 5d moments would lower it by about 20 meV per atom) and α-rhombohedral B.", "The relaxed crystal is itself among the listed phases, one from the Materials Project, and the Materials Project or the COD lists a sample in its space group.", "No moments survive from a start with parallel spins."]}, "run_times": {"relaxation_and_ground_state": ["The learned potential PET-OMat, first guess at the structure, which DFT may not use (7 atoms): 13 s on 4 vCPUs (Intel Xeon).", "Our DFT code, r²SCAN single point, 4 runs (7 atoms): from 5 s (500 k-points, light settings) to 7 s (128 k-points, spin-polarised) on 4 vCPUs (AMD EPYC), summing to 24 s.", "Our DFT code, r²SCAN relaxation (7 atoms, 9×9×9 k-mesh, 5 steps): 6 s on 4 vCPUs (AMD EPYC).", "Our DFT code, r²SCAN single point with band energies (7 atoms, 686 k-points, bands at 140 k-points): 8 s on 4 vCPUs (AMD EPYC).", "Together these used 3.4 vCPU-minutes."]}}